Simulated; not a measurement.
{"formula": "SrCa2ZnO4", "space_group": "Cmcm", "property": "band gap under pressure", "method": {"name": "r²SCAN, from cells of slightly less and more volume with the shape and atoms relaxed, at 0 K", "program": "dft", "known_error": "In our tests of r²SCAN on nine mostly stiff crystals without moments, the gap's dE/d ln V was on average 1.0 eV from the measured one and its dE/dP 7 meV per GPa, though a soft crystal's error per GPa can be many times that."}, "notes": ["The remaining notes are on the crystal's structure and ground state.", "The gap in r²SCAN is typically 20 to 30% too narrow, by our tests."], "values": {"gap_slope_with_pressure_meV_per_GPa": 46.3, "gap_slope_with_log_volume_eV": -4.93, "least_direct_gap_slope_with_log_volume_eV": -4.93, "hydrostatic_bulk_modulus_GPa": 107}, "structure": {"cell": {"a": 3.381, "b": 11.418, "c": 11.669}, "sites": [["Sr", "4c", 0, 0.1123, 0.25], ["Ca", "8f", 0, 0.3701, 0.0433], ["Zn", "4c", 0, 0.8446, 0.25], ["O", "4a", 0, 0, 0], ["O", "4c", 0, 0.4393, 0.25], ["O", "8f", 0, 0.2638, 0.6225]], "relaxed_in": "r²SCAN", "starting_structure": "a calculated one from the Alexandria database"}, "ground_state": {"method": "r²SCAN", "program": "dft", "energy_above_hull_meV_per_atom": 38, "band_gap_eV": 3.65, "magnetic_order": "none"}, "notes_on_the_results": {"notes": ["With 2% less and more volume (steps of 0.02 in ln V), and the shape and atoms relaxed, the pressure changes by +2.22 and −2.04 GPa, which is a bulk modulus of 107 GPa. Each 1% of volume changes a by 0.29%, b by 0.30% and c by 0.41%.", "The r²SCAN gap changes by +99 meV when squeezed and by −99 meV when stretched, so dE/d ln V is −4.93 eV and dE/dP is 46.3 meV per GPa.", "The gap stays direct, so the least direct gap has nearly the same slope."]}, "run_times": {"this_property": ["r²SCAN relaxation in a fixed cell, 6 runs (16 atoms, 192 k-points): from 10 s (5 steps) to 18 s (4 steps) on 16 vCPUs (AMD EPYC), summing to 80 s.", "r²SCAN single point with band energies, 3 runs (16 atoms, 48 k-points, bands at 31 k-points): 17 s each on 4 vCPUs (AMD EPYC), summing to 51 s.", "Together these used 25 vCPU-minutes."]}}